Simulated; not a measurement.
{"formula": "Sr2Sn", "space_group": "Pnma", "property": "point defect", "of": {"defect": "interstitial Sr"}, "method": {"name": "HSE06 supercell at one k-point, with the atoms held where r²SCAN left them after a search in PBEsol, and corrected for its size", "program": "VASP 6.6.1, with our DFT code for the band gap and the permittivities, and pydefect 0.10.1 for the correction"}, "notes": ["Charges from +2 to 0 were calculated, in a supercell of 48 atoms whose images lie 13.2 Å apart. There, at one mean-value k-point, away from Γ, VASP relaxed eight defect structures with PBEsol, and then, with r²SCAN, the best at each charge that the defect held. A relaxation stops, often at its first step in the second functional, once it is predicted to gain under 4 meV more in the first or 8 meV in the second, and that gain is counted. One that runs out of steps may have up to 50 meV left. The size correction (after Kumagai and Oba) uses a static permittivity of 21 to 25 by axis, from our DFT code's perturbation theory with r²SCAN. That functional gives this crystal a direct gap of only 0.52 eV, so the permittivity is a rough one, from a coarse k-mesh that avoids the points of high symmetry.", "Only its likeliest places were calculated, so a lower one may have been missed. Only the nearest neighbours are listed, so longer bonds may be left out.", "A shallow level's depth isn't the hybrid's own, since the model takes its mass and permittivity from the study in r²SCAN."], "caution": "Some of these results are doubtful; see the notes after them.", "structure": {"cell": {"a": 8.462, "b": 5.377, "c": 10.102}, "sites": [["Sr", "4c", 0.0205, 0.25, 0.1793], ["Sr", "4c", 0.1544, 0.25, 0.5745], ["Sn", "4c", 0.2518, 0.25, 0.8941]], "relaxed_in": "r²SCAN", "starting_structure": "a measured one from the Crystallography Open Database"}, "values": {"host_band_gap_eV": 0.59, "stable_charges": [2, 1, 0], "further_charges_may_be_stable": true, "transition_levels": [{"charges": "+2/+1", "above_valence_band_eV": 0.56, "below_conduction_band_eV": 0.03, "kind": "shallow donor"}, {"charges": "+1/0", "above_valence_band_eV": 0.59, "below_conduction_band_eV": 0.0, "kind": "shallow donor"}]}, "ground_state": {"method": "r²SCAN", "program": "our DFT code", "energy_above_hull_meV_per_atom": 0, "magnetic_order": "none"}, "notes_on_the_results": {"notes": ["VASP then ran HSE06 on two of the defect's structures and on the perfect cell, with the atoms held. Those are the states that were stable in r²SCAN or might become so, and the hybrid hasn't tested any other charge. The valence-band top is the perfect cell's highest level, moved by r²SCAN's step from its k-point to the true top, and the gap of 0.6 eV is HSE06's by our DFT code. These values leave out spin–orbit coupling, which narrows the ground state's gap by 0.02 eV.", "As the Fermi level rises through the gap, the defect's charge goes from +2 to +1, then 0. (+2/+1) is shallow: no deeper state of its electron was found, and a hydrogen-like model with a calculated band mass of 0.26 free-electron masses binds it by roughly 0.027 eV. (+1/0) is shallow: no deeper state of its electron was found, and a hydrogen-like model with a calculated band mass of 0.26 free-electron masses binds it by under 0.01 eV. No negative state was found to be stable in the gap.", "Counting from the valence-band top, the study from r²SCAN's energies, in the same gap, has (+2/+1) shallow, about 0.027 eV from the conduction-band bottom by a hydrogen-like model; (+1/0) shallow, under 0.01 eV from the conduction-band bottom by a hydrogen-like model.", "At a charge of +2, it has 4 Sr at 3.10 to 3.44 Å and 4 Sn at 3.15 to 3.40 Å, and 2 Sr atoms have moved 0.6 to 0.8 Å away from it.", "In HSE06 some of the charge is in a band at a charge of +1, so that state is left out.", "No run was made at a negative charge, since the search stops where PBEsol shows no level of the defect's own for more electrons, so such a state isn't ruled out.", "These further numbers aren't settled. A state at a charge of +1 isn't counted, since some of the charge is in a band. If it is counted, then by HSE06's own states, at +2 and +1, (+2/+1) lies 0.07 eV inside the conduction band. The energy of so spread an electron depends on the cell. At its one k-point, the perfect crystal's lowest empty level lies 0.44 eV above the conduction-band bottom, and the electron gains up to 0.07 eV by exchange with itself.", "The remaining notes are on the crystal's structure and ground state.", "Learned potentials relaxed some other structures of this formula and put them higher, and DFT didn't calculate them, so one may still be lower.", "At its size, the gap in r²SCAN is typically 20 to 40% too narrow, by our tests, and can be under half the real one."], "on_the_method": {"known_error": "This sort of defect wasn't checked systematically, but donors' levels deeper than 0.1 eV were 0.3 eV from measured ones on average, and anion vacancies' 0.5 eV."}}, "run_times": {"this_property": ["Our DFT code, r²SCAN single point, 2 runs (12 atoms): 14 s (24 k-points) and 25 s (90 k-points) on 4 vCPUs (Intel Xeon).", "Our DFT code, HSE06 single point with band energies (12 atoms, 32 k-points, bands at 2 k-points): 91 s on 32 vCPUs (AMD EPYC).", "Our DFT code, r²SCAN single point with band energies (12 atoms, 54 k-points, bands at 4 k-points): 20 s on 4 vCPUs (Intel Xeon).", "Our DFT code, r²SCAN DFPT permittivity and Born charges with their ground state (12 atoms, 24 k-points): 2.7 min on 16 vCPUs (AMD EPYC).", "Our DFT code, r²SCAN DFPT Γ-point phonons with their ground state (12 atoms, 24 k-points): 6.1 min on 16 vCPUs (AMD EPYC).", "pydefect, finite-size charge corrections, 8 runs: 2 to 3 s each on 4 vCPUs (AMD EPYC), summing to 20 s.", "Its runs, timed or not, include those on the perfect crystal, and the semilocal search for the defect's structures."]}}